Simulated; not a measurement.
{"formula": "Ba5BiSbO2", "space_group": "P4/mmm", "property": "Seebeck coefficient against doping and temperature", "of": {"carriers": "holes"}, "method": {"name": "Boltzmann equation at a constant relaxation time, on r²SCAN's bands with spin–orbit coupling and without rVV10", "program": "The DFT code and BoltzTraP2 26.3.1", "known_error": "In our tests on 18 doped crystals with gaps under 1 eV in r²SCAN, it missed 76 measured coefficients by 24 μV/K in the median, and nine in ten by under 100. Our checks add no k-points between the lines that a note describes, so a value can occasionally be off by several times what they show, above all where many bands cross near an edge, as in a supercell."}, "notes": ["Each mass is that of one parabolic band with as many holes and the same conductivity or Seebeck coefficient. Those are of the holes alone, and count the undoped crystal's own among them.", "The values without an axis are for grains of all orientations side by side.", "While one sign of carrier conducts, the coefficient depends on how the relaxation time changes with energy, and not on its length. The second set of values has scattering in proportion to the density of states, which in doped crystals missed measurements by more, nearly always falling short, and sometimes had the wrong sign.", "Doping only moves the Fermi level in the static crystal's bands, which is crude at 10²¹ per cm³. Phonon drag and polarons are left out, and whether the crystal can be so doped or so heated isn't calculated.", "The remaining notes are on the crystal's structure and ground state.", "The ground state's two gaps alone don't show whether spin–orbit coupling has inverted the bands.", "Without spin–orbit coupling, the gap in r²SCAN+rVV10 of a compound of Pb, Bi or Po can be far wider than the real one, as it is in PbTe and Bi₂Te₃.", "With spin–orbit coupling a gap in r²SCAN+rVV10 is usually too narrow, unless the bands are inverted, so it needn't be nearer the real one than the gap without."], "caution": "Some of these results are doubtful; see the notes after them.", "values": {"net_doping_per_cm3": [1e+18, 1e+19, 1e+20, 1e+21], "seebeck_coefficient_microvolt_per_K": {"300 K": [319, 152, 69, 32], "600 K": [261, 266, 133, 60], "900 K": [-1, 237, 191, 83]}, "seebeck_coefficient_with_scattering_by_density_of_states_microvolt_per_K": {"300 K": [249, 79, 13, -37], "600 K": [184, 161, 34, -50], "900 K": [-52, 119, 72, -37]}, "seebeck_coefficient_by_axis_microvolt_per_K": {"a": {"300 K": [312, 144, 63, 33], "600 K": [333, 255, 125, 60], "900 K": [116, 274, 184, 84]}, "c": {"300 K": [343, 180, 80, 31], "600 K": [120, 295, 148, 58], "900 K": [-125, 172, 205, 82]}}, "conductivity_over_relaxation_time_1e18_per_ohm_m_s": {"300 K": [0.1, 0.93, 6.8, 30], "600 K": [0.12, 0.76, 5.9, 26], "900 K": [0.49, 0.71, 4.6, 22]}, "conductivity_over_relaxation_time_by_axis_1e18_per_ohm_m_s": {"a": {"300 K": [0.12, 1.1, 6.7, 27], "600 K": [0.12, 0.82, 5.8, 24], "900 K": [0.38, 0.68, 4.5, 21]}, "c": {"300 K": [0.066, 0.65, 7.0, 35], "600 K": [0.12, 0.65, 6.1, 30], "900 K": [0.71, 0.77, 4.8, 25]}}, "undoped_seebeck_coefficient_microvolt_per_K": {"300 K": -33, "600 K": -28, "900 K": -44}, "undoped_seebeck_coefficient_with_scattering_by_density_of_states_microvolt_per_K": {"300 K": 18, "600 K": -41, "900 K": -80}, "undoped_seebeck_coefficient_by_axis_microvolt_per_K": {"a": {"300 K": 275, "600 K": 144, "900 K": 74}, "c": {"300 K": -418, "600 K": -216, "900 K": -159}}, "undoped_conductivity_over_relaxation_time_1e18_per_ohm_m_s": {"300 K": 0.0013, "600 K": 0.091, "900 K": 0.5}, "undoped_conductivity_over_relaxation_time_by_axis_1e18_per_ohm_m_s": {"a": {"300 K": 0.0011, "600 K": 0.071, "900 K": 0.37}, "c": {"300 K": 0.0018, "600 K": 0.13, "900 K": 0.76}}, "undoped_carriers_of_each_sign_per_cm3": {"300 K": 6100000000000000.0, "600 K": 5.2e+17, "900 K": 3.7e+18}, "fermi_level_below_the_valence_band_top_eV": {"300 K": [-0.03, 0.05, 0.2, 0.43], "600 K": [-0.12, 0.0, 0.16, 0.4], "900 K": [-0.17, -0.09, 0.11, 0.36]}, "conductivity_mass_in_electron_masses": {"300 K": [0.27, 0.3, 0.41, 0.94], "600 K": [0.35, 0.37, 0.48, 1.1], "900 K": [0.5, 0.51, 0.62, 1.3]}, "seebeck_mass_in_electron_masses": {"300 K": [0.26, 0.29, 0.51, 1.1], "600 K": [0.37, 0.4, 0.56, 1.0], "900 K": [null, 0.54, 0.65, 0.97]}, "highest_power_factor_over_relaxation_time_1e10_W_per_m_K2_s": {"300 K": 3.5, "600 K": 11, "900 K": 19}, "doping_at_that_power_factor_per_cm3": {"300 K": 7e+20, "600 K": 3e+20, "900 K": 3e+20}, "seebeck_coefficient_at_that_power_factor_microvolt_per_K": {"300 K": 38, "600 K": 93, "900 K": 132}, "with_a_coefficient_of_at_least_100_microvolt_per_K": {"highest_power_factor_over_relaxation_time_1e10_W_per_m_K2_s": {"300 K": 2.8, "600 K": 11}, "doping_at_that_power_factor_per_cm3": {"300 K": 4e+19, "600 K": 2e+20}, "seebeck_coefficient_at_that_power_factor_microvolt_per_K": {"300 K": 100, "600 K": 101}}, "gap_of_these_bands_eV": 0.33}, "structure": {"cell": {"a": 5.344, "c": 10.566}, "sites": [["Ba", "1a", 0, 0, 0], ["Ba", "4i", 0, 0.5, 0.2788], ["Bi", "1d", 0.5, 0.5, 0.5], ["Sb", "1c", 0.5, 0.5, 0], ["O", "2g", 0, 0, 0.2408]], "relaxed_in": "r²SCAN+rVV10", "starting_structure": "a calculated one from the Alexandria database"}, "ground_state": {"method": "r²SCAN+rVV10", "program": "dft", "energy_above_hull_meV_per_atom": 54, "magnetic_order": "none"}, "notes_on_the_results": {"notes": ["The undoped crystal's own electrons and holes change the coefficient by 10 μV/K or more up to 10¹⁸ per cm³ at 600 K and up to 10¹⁹ at 900 K, and the second set's often at heavier doping and lower temperature too. Those values, of which some even have their sign reversed, hang on the gap, and on giving electrons and holes the same relaxation time. r²SCAN usually makes a gap too narrow. HSE06 gives these bands a gap of 0.52 eV.", "The bands have a gap of 0.33 eV, against a gap of 0.59 eV without spin–orbit coupling.", "Within 0.3 eV of their top, the valence bands have maxima at Γ (one valley) and at Γ (one valley, 0.12 eV lower).", "The sums count the calculated bands' states within 1.2 eV of the band edges, with BoltzTraP2's limit on the Fermi function's argument (fd._FD_XMAX) set to 60. For the second set, our script finds the mean squared velocity at each energy in bins of 0.005 meV, on up to eight randomly shifted k-meshes.", "BoltzTraP2 interpolated the bands from 366 k-points that symmetry leaves distinct, and misses further points near the edges by about 1 meV. The crystal's lattice planes lie up to 10.6 Å apart, so each k-point near a band edge was put on a line of 16 across the zone, at right angles to those planes. As a check, the sums were repeated with lines of half as many, and with a Fourier series that is smoother from one line to the next, each time with other random shifts. That changes the given tables of Seebeck coefficients and conductivities by 3% or less, with a coefficient's size taken as at least 86 μV/K and at most 500. A Seebeck mass is also null where the coefficient is under 10 μV/K in size.", "The undoped values hang on the gap, and the coefficient above all on the assumption that electrons and holes have the same relaxation time. At 300 K the two sets disagree even in its sign, so the bands alone don't settle it. At 300 K they hold only for a perfect crystal, since a real one's defects can outnumber so few carriers.", "The highest power factor is sought among the dopings of 10¹⁷ to 10²¹ per cm³ that give the coefficient the carriers' own sign, and leave the Fermi level within 0.5 eV of the gap. At 300 and 600 K its coefficient is under 100 μV/K in size, so the carriers' own conduction of heat would leave a poor thermoelectric."]}, "run_times": {"this_property": ["r²SCAN single point, 2 runs (9 atoms): 7 s (36 k-points) and 16 s (128 k-points) on 4 vCPUs (AMD EPYC).", "r²SCAN single point with band energies, 2 runs (9 atoms, 64 k-points): 10 s (bands at 3 k-points) and 23 s (bands at 63 k-points) on 4 vCPUs (AMD EPYC).", "r²SCAN+SOC single point with band energies, 4 runs (9 atoms, 64 k-points): from 10 s (bands at 8 k-points) to 27 s (bands at 24 k-points) on 16 vCPUs (Intel Xeon), summing to 68 s.", "r²SCAN+SOC single point with band energies, 2 runs (9 atoms, 64 k-points, bands at 153 k-points): 50 to 83 s each on 16 vCPUs (Intel Xeon).", "BoltzTraP2, band interpolation and Boltzmann transport, 3 runs (9 atoms, 8 bands): from 8 s (218 irreducible k-points) to 14 s (366 irreducible k-points) on 4 vCPUs (AMD EPYC), summing to 33 s.", "BoltzTraP2, band interpolation and search for valleys (9 atoms, 8 bands, 66 irreducible k-points): 5 s on 4 vCPUs (AMD EPYC).", "Together these used 60 vCPU-minutes."]}}